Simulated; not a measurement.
{"formula": "Ba2GaWO6", "space_group": "R-3m", "property": "electric field gradients and quadrupole couplings", "method": {"name": "r²SCAN+U (U = 3 eV on W)", "program": "dft", "known_error": "In our tests on 74 crystals, none a known magnet or with a U, 83 quadrupole couplings lay typically 10% from the measured ones, but small ones can be far off, and in four salts with nearly degenerate d orbitals Fe's Mössbauer splittings were mostly 1.6 to 3 times too large."}, "notes": ["The gradients are for atoms at rest. Vzz is the tensor's principal value of largest size. A coupling is the size of eQVzz/h, for the isotope's tabulated quadrupole moment Q (Stone, IAEA, INDC(NDS)-0833, 2021). A site's number counts its element's sites in the structure's order.", "Spin–orbit coupling is left out, which can move the gradients at and beside W. In our tests it moved some heavy elements' by next to nothing, and Bi's in Bi₂Se₃ by over half.", "We haven't compared a gradient at W1 and W2 with measurement, so the known error doesn't cover it.", "The gradients are those of the magnetic state, whose order, uneven filling of the orbitals or slight distortion can give a site a gradient or an asymmetry that the structure's symmetry forbids. Where it makes a site's atoms differ, the largest is given. An NQR line leaves out the hyperfine field of that order, which would split it.", "The remaining notes are on the crystal's structure and ground state.", "The gap in r²SCAN+U may be too narrow, but a U on Mo or W can also open a gap in a crystal that is really a metal.", "The magnetic orders were compared without spin–orbit coupling, which is strong on W, and can change which is lowest.", "r²SCAN+U can choose the wrong magnetic order, or give one to a crystal that really has none.", "A U can give moments to a compound with one d electron that really has none, as it does the metal SrVO₃, and VO₂, whose ions really pair."], "caution": "The crystal's structure or ground state is in some doubt; see the notes after the results.", "structure": {"cell": {"a": 5.806, "c": 28.214}, "sites": [["Ba", "6c", 0, 0, 0.1278], ["Ba", "6c", 0, 0, 0.2832], ["Ga", "6c", 0, 0, 0.405], ["W", "3a", 0, 0, 0], ["W", "3b", 0, 0, 0.5], ["O", "18h", 0.1534, 0.8466, 0.4565], ["O", "18h", 0.1647, 0.8353, 0.0388]], "relaxed_in": "r²SCAN+U (U = 3 eV on W)", "starting_structure": "a calculated one from the Alexandria database"}, "values": {"sites": {"Ba1": {"Vzz_1e21_V_per_m2": 2.9, "asymmetry": 0.0, "isotope": "137Ba", "quadrupole_coupling_size_MHz": 16.5, "highest_NQR_line_MHz": 8.27}, "Ba2": {"Vzz_1e21_V_per_m2": -2.16, "asymmetry": 0.0, "isotope": "137Ba", "quadrupole_coupling_size_MHz": 12.3, "highest_NQR_line_MHz": 6.15}, "Ga": {"Vzz_1e21_V_per_m2": 0.74, "asymmetry": 0.0, "Vzz_axis": "along c", "isotope": "69Ga", "quadrupole_coupling_size_MHz": 3.06, "highest_NQR_line_MHz": 1.53}, "W1": {"Vzz_1e21_V_per_m2": -25.5, "asymmetry": 0.0}, "W2": {"Vzz_1e21_V_per_m2": -52.0, "asymmetry": 0.0}, "O1": {"Vzz_1e21_V_per_m2": 1.78, "asymmetry": 0.48, "isotope": "17O", "quadrupole_coupling_size_MHz": 1.1, "highest_NQR_line_MHz": 0.317}, "O2": {"Vzz_1e21_V_per_m2": 6.92, "asymmetry": 0.28, "isotope": "17O", "quadrupole_coupling_size_MHz": 4.28, "highest_NQR_line_MHz": 1.27}}}, "ground_state": {"method": "r²SCAN+U", "program": "dft", "energy_above_hull_meV_per_atom": 86, "magnetic_order": "ferromagnetic"}, "notes_on_the_results": {"notes": ["By Löwdin's projections, Ga's p orbital along the axis of Vzz holds 0.46 electrons, and the two across it 0.45 each on average. These counts move charge from anions to cations, so they compare only between sites with like neighbours, and to about 0.03 electron. In our tests an imbalance of under 0.2 electron followed the gradient poorly.", "The remaining notes are on the crystal's structure and ground state.", "The lowest calculated mixture of competing phases rests on the fitted energy of W, with which that metal's compounds are usually off by 0.1 eV for each of its atoms, and seldom by over 0.3. Alloys and other metal-rich compounds of W are left out in r²SCAN+U, and one of them might lower the mixture.", "The electrons with a U may settle in several states, and this is the lowest that a search found in this cell."]}, "run_times": {"this_property": ["r²SCAN+U single point with electric field gradients (20 atoms, 200 k-points, spin-polarised): 21 s on 16 vCPUs (AMD EPYC).", "r²SCAN+U single point (20 atoms, 200 k-points, spin-polarised): 25 s on 16 vCPUs (AMD EPYC).", "Together these used 12 vCPU-minutes."]}}